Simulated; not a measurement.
{"material": "Re on ZnSe(110)", "family": "semiconductors under one contact", "design": {"semiconductor": "ZnSe", "face": "(110)", "contact": "Re"}, "name": "Re on ZnSe(110)", "semiconductor": "ZnSe", "semiconductor_face": "(110)", "contact": "Re", "contact_structure": "hcp", "contact_space_group": "P6_3/mmc", "spin": "none, so any magnetic order is left out", "terminating_element": null, "segregated_element": null, "method": "Periodic cells of alternating semiconductor and contact, each with two interfaces and its own orientation of the contact, which takes the strain. The learned potential PET-MAD chose each cell's endings and arrangement. Our DFT code then relaxed all but the semiconductor's middle in r²SCAN (PAW, 480 eV). A barrier joins r²SCAN's Fermi level to the bulk's HSE06 band edges through the electrostatic potential in that middle, with spin–orbit coupling in the valence edge. It and the interface energy are means of the cell's two interfaces. The interface energy is against the bulk semiconductor and the strained contact, whose strain energy is the learned potential's, at the chemical potentials given, which are in the middle of any range that is left free, and against the pure element for any added atoms. That with no reservoir has each cell at the potentials that favour it least, of those that the two crystals allow. A relaxation has settled once its forces are under 0.12 eV/Å and the next step promises under 0.03 eV, or once they are under 0.35 eV/Å and two steps have gained under 0.03 eV.", "check_against_measurements": {"summary": "The calculated electron barriers were compared with 84 published values, for cleanly laid metals and a few silicides on 16 semiconductors, and their difference between two semiconductors under one contact was 0.42 eV off (root mean square), or 0.38 eV without two partly finished cases. Diamond, SiC, GaN and ZnO were then set aside, as their barriers had been 0.6 to 1.2 eV off in separate checks of changing the contact, and on the other eleven it was 0.30 eV off, against 0.58 eV for predicting none, with barriers that were 0.16 eV too low on average, and nearly 0.4 eV on ZnS, ZnTe and CdTe. The difference between two contacts on one III–V crystal was worse than predicting none, and so was that between two nitrides or other such compounds on Si or Ge. On Ge, counting a later comparison, six of the seven contacts that were calculated under 0.35 eV measure 0.49 to 0.60. The ordered alloys, InAs, GaSb, AlSb, AlP, BP, BAs, BeTe, CdSe, the polar faces of CdS, compound contacts on any of these but Si and Ge, hole barriers, interface energies and the effect of changing the face are unchecked.", "properties": {"electron barrier": {"bar": "missed, with an error in a change of 0.42 eV, against a bar of 0.40 and 1.50 for predicting no change, once two partly finished cases are counted", "least_change_taken_as_resolved": "0.45 eV"}}, "failed": {"a barrier's change between two contacts on one III–V crystal": "an error in a change of 0.22 eV, against a bar of 0.40 and 0.17 for predicting no change", "a barrier's change between two nitrides or other such compounds on Si or Ge": "an error in a change of 0.36 eV, against a bar of 0.40 and 0.26 for predicting no change"}}, "notes": ["every interface is clean and at 0 K; the search lets the outer 3 to 4 Å of each crystal mix, which for a reactive metal can take up most or all of the contact, as that may be only 11 Å thick", "the search is short and can miss the lowest arrangement, and the barriers have no image lowering or band bending", "the k-mesh is shifted to leave out the zone's centre, so states at a band's very edge aren't sampled; a negative barrier means that the Fermi level lies in the band, and its size is rough", "VASP supplied the band edges' small steps from the k-mesh to the true extrema, and the spin–orbit shift"], "caution": "Some of these results are doubtful; see the notes after them.", "electron_barrier_eV": 0.34, "hole_barrier_eV": 1.96, "hse06_band_gap_eV": 2.29, "interface_energy_J_per_m2": 1.88, "interface_energy_with_no_reservoir_J_per_m2": 2.63, "values_are": "means over the cells", "cells_without_a_result": 0, "barrier_standard_error_eV": 0.13, "barrier_standard_error_is": "from the difference between a cell's two interfaces", "chemical_potentials_against_the_elements_eV": {"Zn": -0.85, "Se": -0.85, "Re": 0.0}, "cells": [{"contact_face": "(0001)", "contact_strains_percent": [0.1, -6.1], "area_angstrom2": 68.1, "formula": "Re66Se43Zn35", "electron_barrier_eV": 0.32, "hole_barrier_eV": 1.97, "interface_energy_J_per_m2": 1.81, "k_mesh": [4, 4, 1], "largest_force_eV_per_angstrom": 0.106, "relaxation_settled": true, "thickest_mixed_layer_angstrom": 0.0, "contact_atoms": 66, "contact_atoms_over_3.6_angstrom_from_the_semiconductors": 44, "structure_from_the_learned_potential": {"lattice_angstrom": [[4.007, 5.667, 0.0], [-8.015, 5.667, 0.0], [0.682, 1.001, 41.109]], "species": ["Re", "Re", "Re", "Re", "Re", "Re", "Re", "Re", "Re", "Re", "Re", "Re", "Re", "Re", "Re", "Re", "Re", "Re", "Re", "Re", "Re", "Re", "Se", "Se", "Se", "Se", "Se", "Zn", "Se", "Se", "Se", "Zn", "Zn", "Zn", "Zn", "Zn", "Zn", "Se", "Se", "Se", "Se", "Se", "Se", "Zn", "Zn", "Zn", "Se", "Se", "Se", "Zn", "Zn", "Zn", "Se", "Se", "Se", "Zn", "Zn", "Zn", "Se", "Se", "Se", "Zn", "Zn", "Zn", "Se", "Se", "Se", "Zn", "Zn", "Zn", "Se", "Se", "Se", "Zn", "Zn", "Zn", "Se", "Se", "Se", "Zn", "Zn", "Zn", "Se", "Se", "Se", "Zn", "Zn", "Zn", "Zn", "Zn", "Zn", "Se", "Se", "Se", "Zn", "Se", "Se", "Se", "Se", "Se", "Re", "Re", "Re", "Re", "Re", "Re", "Re", "Re", "Re", "Re", "Re", "Re", "Re", "Re", "Re", "Re", "Re", "Re", "Re", "Re", "Re", "Re", "Re", "Re", "Re", "Re", "Re", "Re", "Re", "Re", "Re", "Re", "Re", "Re", "Re", "Re", "Re", "Re", "Re", "Re", "Re", "Re", "Re", "Re"], "cartesian_positions_angstrom": [[-4.078, 6.702, -17.162], [0.991, 7.708, -17.144], [2.115, 3.09, -17.079], [-4.834, 4.107, -17.104], [-6.669, 6.172, -17.063], [-1.557, 7.21, -17.042], [2.832, 5.638, -17.02], [-0.467, 2.595, -17.002], [-2.257, 4.629, -16.988], [0.262, 5.129, -16.958], [-3.37, 9.289, -16.895], [-5.193, 5.646, -14.98], [-3.4, 3.527, -14.955], [-1.609, 1.473, -14.936], [1.036, 2.002, -14.939], [-4.467, 8.168, -14.813], [-0.11, 6.684, -14.814], [-2.689, 6.151, -14.784], [-1.907, 8.753, -14.777], [1.752, 4.61, -14.757], [-3.719, 10.775, -14.547], [-0.839, 4.046, -14.493], [-0.344, 2.047, -12.897], [-2.678, 4.542, -12.827], [-5.95, 4.695, -12.8], [-4.933, 9.449, -12.766], [0.402, 5.396, -12.77], [-1.906, 7.411, -12.573], [-6.029, 7.201, -10.144], [-1.991, 7.088, -10.144], [2.0, 7.208, -10.093], [-4.092, 5.968, -9.651], [0.091, 5.871, -9.735], [-0.008, 0.354, -9.595], [-6.019, 8.448, -8.049], [-1.996, 2.784, -8.025], [-1.999, 8.53, -8.014], [-3.991, 4.233, -8.024], [-4.019, 9.887, -8.023], [-0.006, 4.221, -8.014], [-2.004, 7.084, -6.011], [-6.011, 7.084, -6.011], [-2.004, 1.417, -6.011], [-4.007, 5.667, -6.011], [-8.014, 5.667, -6.011], [0.0, 5.667, -6.011], [-4.007, 4.25, -4.007], [-4.007, 9.918, -4.007], [0.0, 4.25, -4.007], [-2.004, 8.501, -4.007], [-6.011, 8.501, -4.007], [-2.004, 2.834, -4.007], [-2.004, 7.084, -2.004], [-6.011, 7.084, -2.004], [-2.004, 1.417, -2.004], [-4.007, 5.667, -2.004], [-8.014, 5.667, -2.004], [0.0, 5.667, -2.004], [-4.007, 4.25, 0.0], [-4.007, 9.918, 0.0], [0.0, 4.25, 0.0], [-2.004, 8.501, 0.0], [-6.011, 8.501, 0.0], [-2.004, 2.834, 0.0], [-2.004, 7.084, 2.004], [-6.011, 7.084, 2.004], [-2.004, 1.417, 2.004], [-4.007, 5.667, 2.004], [-8.014, 5.667, 2.004], [0.0, 5.667, 2.004], [-4.007, 4.25, 4.007], [-4.007, 9.918, 4.007], [0.0, 4.25, 4.007], [-2.004, 8.501, 4.007], [-6.011, 8.501, 4.007], [-2.004, 2.834, 4.007], [-2.004, 7.084, 6.011], [-6.011, 7.084, 6.011], [-2.004, 1.417, 6.011], [-4.007, 5.667, 6.011], [-8.014, 5.667, 6.011], [0.0, 5.667, 6.011], [-0.028, 4.237, 8.013], [-4.003, 9.882, 8.007], [-3.983, 4.224, 8.033], [-6.031, 8.498, 7.987], [-1.988, 8.509, 8.04], [-2.0, 2.755, 8.073], [-0.011, 0.354, 9.564], [-4.075, 6.006, 9.621], [0.084, 5.911, 9.708], [-6.041, 7.232, 10.033], [2.019, 7.182, 10.17], [-1.984, 7.091, 10.2], [-1.702, 7.434, 12.697], [-4.568, 6.553, 12.923], [-0.088, 5.299, 12.972], [-3.67, 3.354, 12.963], [0.277, 1.873, 13.017], [-3.709, 9.659, 13.04], [-3.393, 7.759, 14.764], [0.206, 3.581, 14.822], [-4.117, 5.063, 14.804], [-6.015, 7.191, 14.825], [-1.605, 5.678, 15.03], [-5.241, 9.788, 15.049], [0.996, 6.154, 15.066], [-2.32, 3.063, 15.084], [-0.852, 8.224, 15.126], [-0.542, 1.006, 15.155], [-2.644, 10.34, 15.178], [-4.523, 6.649, 17.109], [1.656, 3.03, 17.139], [-0.155, 5.1, 17.191], [-2.709, 4.589, 17.198], [-3.804, 9.207, 17.222], [0.586, 7.659, 17.255], [-2.011, 7.167, 17.254], [-0.87, 2.54, 17.274], [-5.216, 4.066, 17.264], [-7.064, 6.151, 17.27], [2.397, 5.585, 17.343], [-5.957, 7.186, 19.483], [-2.693, 10.264, 19.47], [-3.428, 7.687, 19.517], [0.238, 3.576, 19.516], [-0.505, 0.999, 19.535], [-5.244, 9.741, 19.533], [-1.593, 5.624, 19.466], [-2.324, 3.057, 19.53], [0.939, 6.147, 19.537], [-4.145, 5.128, 19.523], [-0.872, 8.211, 19.509], [-7.066, 6.115, 21.748], [-3.778, 9.239, 21.776], [-4.53, 6.651, 21.778], [-0.858, 2.518, 21.794], [2.392, 5.628, 21.814], [1.677, 3.034, 21.812], [-2.694, 4.593, 21.78], [0.577, 7.661, 21.79], [-0.149, 5.092, 21.78], [-5.26, 4.06, 21.777], [-1.959, 7.138, 21.756]]}, "structure_relaxed_in_r2scan": {"lattice_angstrom": [[4.007, 5.667, 0.0], [-8.015, 5.667, 0.0], [0.719, 1.009, 41.135]], "species": ["Re", "Re", "Re", "Re", "Re", "Re", "Re", "Re", "Re", "Re", "Re", "Re", "Re", "Re", "Re", "Re", "Re", "Re", "Re", "Re", "Re", "Re", "Se", "Se", "Se", "Se", "Se", "Zn", "Se", "Se", "Se", "Zn", "Zn", "Zn", "Zn", "Zn", "Zn", "Se", "Se", "Se", "Se", "Se", "Se", "Zn", "Zn", "Zn", "Se", "Se", "Se", "Zn", "Zn", "Zn", "Se", "Se", "Se", "Zn", "Zn", "Zn", "Se", "Se", "Se", "Zn", "Zn", "Zn", "Se", "Se", "Se", "Zn", "Zn", "Zn", "Se", "Se", "Se", "Zn", "Zn", "Zn", "Se", "Se", "Se", "Zn", "Zn", "Zn", "Se", "Se", "Se", "Zn", "Zn", "Zn", "Zn", "Zn", "Zn", "Se", "Se", "Se", "Zn", "Se", "Se", "Se", "Se", "Se", "Re", "Re", "Re", "Re", "Re", "Re", "Re", "Re", "Re", "Re", "Re", "Re", "Re", "Re", "Re", "Re", "Re", "Re", "Re", "Re", "Re", "Re", "Re", "Re", "Re", "Re", "Re", "Re", "Re", "Re", "Re", "Re", "Re", "Re", "Re", "Re", "Re", "Re", "Re", "Re", "Re", "Re", "Re", "Re"], "cartesian_positions_angstrom": [[-4.133, 6.705, -17.166], [0.924, 7.701, -17.163], [2.039, 3.095, -17.109], [-4.873, 4.122, -17.137], [-6.731, 6.158, -17.009], [-1.626, 7.238, -17.055], [2.798, 5.644, -16.999], [-0.544, 2.625, -17.015], [-2.316, 4.63, -16.944], [0.192, 5.144, -16.957], [-3.433, 9.297, -16.902], [-5.276, 5.635, -14.967], [-3.415, 3.533, -14.966], [-1.681, 1.485, -14.972], [0.934, 2.037, -14.991], [-4.547, 8.195, -14.88], [-0.18, 6.635, -14.864], [-2.767, 6.135, -14.78], [-1.961, 8.765, -14.849], [1.668, 4.589, -14.763], [-3.801, 10.864, -14.369], [-0.897, 4.005, -14.335], [-0.361, 1.827, -12.856], [-2.794, 4.536, -12.75], [-5.98, 4.62, -12.748], [-5.04, 9.351, -12.758], [0.359, 5.453, -12.703], [-2.033, 7.453, -12.602], [-6.031, 7.167, -10.116], [-2.003, 7.099, -10.13], [1.994, 7.218, -10.031], [-4.072, 5.933, -9.674], [0.082, 5.819, -9.884], [-0.023, 0.353, -9.566], [-6.036, 8.452, -8.069], [-1.988, 2.811, -8.016], [-2.001, 8.507, -8.057], [-4.002, 4.227, -7.996], [-4.021, 9.875, -7.994], [0.001, 4.251, -8.026], [-2.004, 7.084, -6.011], [-6.011, 7.084, -6.011], [-2.004, 1.417, -6.011], [-4.007, 5.667, -6.011], [-8.014, 5.667, -6.011], [0.0, 5.667, -6.011], [-4.007, 4.25, -4.007], [-4.007, 9.918, -4.007], [0.0, 4.25, -4.007], [-2.004, 8.501, -4.007], [-6.011, 8.501, -4.007], [-2.004, 2.834, -4.007], [-2.004, 7.084, -2.004], [-6.011, 7.084, -2.004], [-2.004, 1.417, -2.004], [-4.007, 5.667, -2.004], [-8.014, 5.667, -2.004], [0.0, 5.667, -2.004], [-4.007, 4.25, 0.0], [-4.007, 9.918, 0.0], [0.0, 4.25, 0.0], [-2.004, 8.501, 0.0], [-6.011, 8.501, 0.0], [-2.004, 2.834, 0.0], [-2.004, 7.084, 2.004], [-6.011, 7.084, 2.004], [-2.004, 1.417, 2.004], [-4.007, 5.667, 2.004], [-8.014, 5.667, 2.004], [0.0, 5.667, 2.004], [-4.007, 4.25, 4.007], [-4.007, 9.918, 4.007], [0.0, 4.25, 4.007], [-2.004, 8.501, 4.007], [-6.011, 8.501, 4.007], [-2.004, 2.834, 4.007], [-2.004, 7.084, 6.011], [-6.011, 7.084, 6.011], [-2.004, 1.417, 6.011], [-4.007, 5.667, 6.011], [-8.014, 5.667, 6.011], [0.0, 5.667, 6.011], [-0.031, 4.261, 8.028], [-4.006, 9.88, 7.984], [-3.984, 4.216, 8.01], [-6.051, 8.515, 7.992], [-1.986, 8.497, 8.064], [-1.99, 2.75, 8.099], [-0.014, 0.355, 9.548], [-4.069, 5.991, 9.622], [0.075, 5.845, 9.866], [-6.038, 7.225, 10.003], [2.025, 7.176, 10.17], [-1.996, 7.109, 10.154], [-1.762, 7.387, 12.686], [-4.614, 6.51, 12.911], [-0.116, 5.337, 12.842], [-3.658, 3.387, 12.943], [0.291, 1.886, 12.96], [-3.808, 9.67, 13.0], [-3.42, 7.749, 14.729], [0.184, 3.615, 14.689], [-4.142, 5.06, 14.811], [-6.034, 7.213, 14.91], [-1.627, 5.676, 15.058], [-5.312, 9.819, 15.032], [0.964, 6.165, 15.062], [-2.332, 3.071, 15.092], [-0.887, 8.243, 15.101], [-0.549, 1.026, 15.122], [-2.674, 10.323, 15.118], [-4.525, 6.671, 17.107], [1.631, 3.045, 17.158], [-0.171, 5.102, 17.157], [-2.731, 4.592, 17.205], [-3.825, 9.227, 17.139], [0.568, 7.663, 17.238], [-2.029, 7.175, 17.226], [-0.867, 2.551, 17.207], [-5.235, 4.074, 17.226], [-7.085, 6.13, 17.216], [2.379, 5.607, 17.316], [-5.968, 7.215, 19.423], [-2.712, 10.286, 19.452], [-3.43, 7.71, 19.586], [0.21, 3.593, 19.612], [-0.523, 1.025, 19.557], [-5.254, 9.772, 19.542], [-1.606, 5.647, 19.451], [-2.325, 3.068, 19.518], [0.929, 6.166, 19.537], [-4.163, 5.155, 19.557], [-0.886, 8.24, 19.543], [-7.084, 6.113, 21.668], [-3.803, 9.248, 21.766], [-4.578, 6.668, 21.764], [-0.887, 2.496, 21.825], [2.36, 5.628, 21.791], [1.648, 3.032, 21.796], [-2.709, 4.574, 21.755], [0.526, 7.668, 21.747], [-0.172, 5.094, 21.727], [-5.284, 4.06, 21.788], [-1.999, 7.121, 21.753]]}}, {"contact_face": "(0001)", "contact_strains_percent": [0.1, -6.1], "area_angstrom2": 68.1, "formula": "Re77Se45Zn38", "electron_barrier_eV": 0.35, "hole_barrier_eV": 1.94, "interface_energy_J_per_m2": 1.94, "rough_electron_barriers_at_the_semiconductors_upper_and_lower_faces_from_the_field_in_its_middle_eV": [0.62, 0.09], "k_mesh": [4, 4, 1], "largest_force_eV_per_angstrom": 0.106, "relaxation_settled": true, "thickest_mixed_layer_angstrom": 0.0, "contact_atoms": 77, "contact_atoms_over_3.6_angstrom_from_the_semiconductors": 55, "structure_from_the_learned_potential": {"lattice_angstrom": [[4.007, 5.667, 0.0], [-8.015, 5.667, 0.0], [-3.18, -1.082, 45.261]], "species": ["Re", "Re", "Re", "Re", "Re", "Re", "Re", "Re", "Re", "Re", "Re", "Re", "Re", "Re", "Re", "Re", "Re", "Re", "Re", "Re", "Re", "Re", "Se", "Se", "Se", "Se", "Se", "Zn", "Se", "Se", "Se", "Zn", "Zn", "Zn", "Zn", "Zn", "Zn", "Se", "Se", "Se", "Se", "Se", "Se", "Zn", "Zn", "Zn", "Se", "Se", "Se", "Zn", "Zn", "Zn", "Se", "Se", "Se", "Zn", "Zn", "Zn", "Se", "Se", "Se", "Zn", "Zn", "Zn", "Se", "Se", "Se", "Zn", "Zn", "Zn", "Se", "Se", "Se", "Zn", "Zn", "Zn", "Se", "Se", "Se", "Zn", "Zn", "Zn", "Se", "Se", "Se", "Zn", "Zn", "Zn", "Zn", "Zn", "Zn", "Se", "Se", "Se", "Zn", "Zn", "Se", "Zn", "Se", "Se", "Zn", "Se", "Se", "Se", "Se", "Re", "Re", "Re", "Re", "Re", "Re", "Re", "Re", "Re", "Re", "Re", "Re", "Re", "Re", "Re", "Re", "Re", "Re", "Re", "Re", "Re", "Re", "Re", "Re", "Re", "Re", "Re", "Re", "Re", "Re", "Re", "Re", "Re", "Re", "Re", "Re", "Re", "Re", "Re", "Re", "Re", "Re", "Re", "Re", "Re", "Re", "Re", "Re", "Re", "Re", "Re", "Re", "Re", "Re", "Re"], "cartesian_positions_angstrom": [[-3.464, 11.024, -17.4], [1.979, 6.368, -17.313], [-0.578, 7.387, -17.31], [-4.921, 4.331, -17.31], [-2.38, 3.323, -17.291], [2.347, 3.793, -17.278], [-3.117, 8.442, -17.255], [0.159, 2.278, -17.266], [-5.306, 6.914, -17.225], [-2.749, 5.856, -17.167], [-0.219, 4.839, -17.095], [1.0, 7.566, -15.218], [-0.453, 0.811, -15.17], [-1.55, 8.564, -15.154], [-4.118, 9.646, -15.14], [-5.968, 5.494, -15.132], [1.351, 4.966, -15.058], [-3.76, 7.06, -15.042], [-0.88, 3.412, -14.881], [-3.403, 4.469, -14.836], [-6.252, 8.063, -14.856], [-1.153, 6.044, -14.725], [0.758, 6.341, -13.059], [0.086, 1.938, -13.076], [-5.204, 4.336, -13.037], [-4.579, 8.489, -12.978], [-1.896, 4.5, -12.893], [-2.174, 7.561, -12.711], [-2.018, 7.084, -10.206], [-6.034, 7.176, -10.127], [2.042, 7.235, -10.099], [0.084, 5.995, -9.659], [-4.086, 5.961, -9.627], [-0.006, 0.362, -9.537], [-6.023, 8.448, -8.048], [-2.008, 8.494, -8.052], [-1.977, 2.804, -8.02], [0.007, 4.253, -8.026], [-3.999, 4.214, -8.019], [-4.018, 9.87, -8.012], [-2.004, 7.084, -6.011], [-6.011, 7.084, -6.011], [-2.004, 1.417, -6.011], [-4.007, 5.667, -6.011], [-8.014, 5.667, -6.011], [0.0, 5.667, -6.011], [-4.007, 4.25, -4.007], [-4.007, 9.918, -4.007], [0.0, 4.25, -4.007], [-2.004, 8.501, -4.007], [-6.011, 8.501, -4.007], [-2.004, 2.834, -4.007], [-2.004, 7.084, -2.004], [-6.011, 7.084, -2.004], [-2.004, 1.417, -2.004], [-4.007, 5.667, -2.004], [-8.014, 5.667, -2.004], [0.0, 5.667, -2.004], [-4.007, 4.25, 0.0], [-4.007, 9.918, 0.0], [0.0, 4.25, 0.0], [-2.004, 8.501, 0.0], [-6.011, 8.501, 0.0], [-2.004, 2.834, 0.0], [-2.004, 7.084, 2.004], [-6.011, 7.084, 2.004], [-2.004, 1.417, 2.004], [-4.007, 5.667, 2.004], [-8.014, 5.667, 2.004], [0.0, 5.667, 2.004], [-4.007, 4.25, 4.007], [-4.007, 9.918, 4.007], [0.0, 4.25, 4.007], [-2.004, 8.501, 4.007], [-6.011, 8.501, 4.007], [-2.004, 2.834, 4.007], [-2.004, 7.084, 6.011], [-6.011, 7.084, 6.011], [-2.004, 1.417, 6.011], [-4.007, 5.667, 6.011], [-8.014, 5.667, 6.011], [0.0, 5.667, 6.011], [-0.005, 4.237, 7.983], [-4.003, 4.243, 8.014], [-4.011, 9.933, 8.062], [-6.012, 8.506, 7.987], [-2.006, 8.502, 8.014], [-2.002, 2.813, 8.016], [-0.036, 5.66, 9.957], [-3.987, 5.602, 10.048], [-4.005, 11.383, 10.054], [-5.988, 7.068, 10.007], [-2.022, 7.091, 10.038], [1.986, 7.068, 10.057], [1.911, 3.168, 11.606], [-2.053, 3.107, 11.779], [-0.058, 4.388, 11.994], [-1.849, 8.607, 11.916], [-4.005, 4.401, 12.128], [-3.964, 9.878, 12.107], [-3.773, 10.402, 14.448], [-2.18, 2.534, 14.639], [-1.754, 7.8, 14.617], [-5.29, 6.27, 14.677], [1.302, 4.306, 14.803], [0.022, 8.037, 16.395], [-6.905, 5.965, 16.616], [-2.602, 9.036, 16.639], [2.569, 6.997, 16.699], [-2.189, 6.428, 16.677], [-4.401, 4.946, 16.667], [-5.104, 10.118, 16.703], [-1.838, 3.94, 16.692], [0.328, 5.481, 16.76], [0.716, 2.839, 16.716], [-4.741, 7.534, 16.769], [-1.563, 7.878, 18.824], [0.985, 6.865, 18.87], [-3.392, 3.733, 18.852], [-5.937, 4.784, 18.841], [-0.832, 2.733, 18.85], [-3.743, 6.322, 18.874], [-6.297, 7.357, 18.892], [1.356, 4.274, 18.916], [3.544, 5.82, 18.97], [-4.101, 8.916, 18.965], [-1.205, 5.304, 18.982], [0.373, 5.467, 21.175], [-0.009, 8.035, 21.174], [-2.534, 9.069, 21.16], [-5.104, 10.099, 21.202], [-1.829, 3.91, 21.172], [-4.363, 4.943, 21.149], [-6.911, 5.969, 21.181], [2.544, 7.014, 21.162], [-2.192, 6.508, 21.178], [-4.737, 7.516, 21.177], [0.726, 2.879, 21.18], [1.354, 4.272, 23.448], [0.99, 6.855, 23.448], [-1.555, 7.879, 23.463], [-4.1, 8.904, 23.434], [-0.833, 2.73, 23.454], [-3.385, 3.757, 23.422], [-5.929, 4.791, 23.444], [3.548, 5.827, 23.438], [-1.2, 5.3, 23.43], [-3.743, 6.326, 23.458], [-6.29, 7.361, 23.447], [0.355, 5.474, 25.69], [0.009, 8.049, 25.744], [-2.546, 9.078, 25.704], [-5.088, 10.102, 25.687], [-1.834, 3.908, 25.713], [-4.371, 4.93, 25.712], [-6.91, 5.964, 25.753], [2.551, 6.995, 25.713], [-2.185, 6.5, 25.719], [-4.732, 7.521, 25.712], [0.722, 2.873, 25.688]]}, "structure_relaxed_in_r2scan": {"lattice_angstrom": [[4.007, 5.667, 0.0], [-8.015, 5.667, 0.0], [-3.182, -1.067, 45.358]], "species": ["Re", "Re", "Re", "Re", "Re", "Re", "Re", "Re", "Re", "Re", "Re", "Re", "Re", "Re", "Re", "Re", "Re", "Re", "Re", "Re", "Re", "Re", "Se", "Se", "Se", "Se", "Se", "Zn", "Se", "Se", "Se", "Zn", "Zn", "Zn", "Zn", "Zn", "Zn", "Se", "Se", "Se", "Se", "Se", "Se", "Zn", "Zn", "Zn", "Se", "Se", "Se", "Zn", "Zn", "Zn", "Se", "Se", "Se", "Zn", "Zn", "Zn", "Se", "Se", "Se", "Zn", "Zn", "Zn", "Se", "Se", "Se", "Zn", "Zn", "Zn", "Se", "Se", "Se", "Zn", "Zn", "Zn", "Se", "Se", "Se", "Zn", "Zn", "Zn", "Se", "Se", "Se", "Zn", "Zn", "Zn", "Zn", "Zn", "Zn", "Se", "Se", "Se", "Zn", "Zn", "Se", "Zn", "Se", "Se", "Zn", "Se", "Se", "Se", "Se", "Re", "Re", "Re", "Re", "Re", "Re", "Re", "Re", "Re", "Re", "Re", "Re", "Re", "Re", "Re", "Re", "Re", "Re", "Re", "Re", "Re", "Re", "Re", "Re", "Re", "Re", "Re", "Re", "Re", "Re", "Re", "Re", "Re", "Re", "Re", "Re", "Re", "Re", "Re", "Re", "Re", "Re", "Re", "Re", "Re", "Re", "Re", "Re", "Re", "Re", "Re", "Re", "Re", "Re", "Re"], "cartesian_positions_angstrom": [[-3.455, 11.026, -17.487], [1.992, 6.373, -17.319], [-0.56, 7.386, -17.348], [-4.927, 4.335, -17.316], [-2.394, 3.318, -17.311], [2.332, 3.791, -17.32], [-3.105, 8.458, -17.271], [0.16, 2.269, -17.265], [-5.295, 6.923, -17.288], [-2.738, 5.861, -17.208], [-0.216, 4.84, -17.114], [1.01, 7.544, -15.214], [-0.426, 0.832, -15.212], [-1.536, 8.546, -15.197], [-4.105, 9.652, -15.192], [-5.97, 5.513, -15.19], [1.363, 4.948, -15.094], [-3.777, 7.069, -15.078], [-0.916, 3.419, -14.93], [-3.425, 4.479, -14.885], [-6.256, 8.09, -14.821], [-1.167, 6.04, -14.723], [0.741, 6.257, -13.044], [0.068, 1.936, -13.062], [-5.251, 4.364, -13.067], [-4.595, 8.521, -12.976], [-1.968, 4.486, -12.898], [-2.225, 7.514, -12.774], [-2.017, 7.119, -10.193], [-6.028, 7.154, -10.112], [2.05, 7.237, -10.078], [0.075, 5.993, -9.706], [-4.058, 5.959, -9.625], [-0.006, 0.354, -9.521], [-6.032, 8.447, -8.067], [-2.005, 8.482, -8.079], [-1.97, 2.811, -8.029], [0.011, 4.264, -8.023], [-3.998, 4.212, -7.997], [-4.018, 9.863, -7.986], [-2.004, 7.084, -6.011], [-6.011, 7.084, -6.011], [-2.004, 1.417, -6.011], [-4.007, 5.667, -6.011], [-8.014, 5.667, -6.011], [0.0, 5.667, -6.011], [-4.007, 4.25, -4.007], [-4.007, 9.918, -4.007], [0.0, 4.25, -4.007], [-2.004, 8.501, -4.007], [-6.011, 8.501, -4.007], [-2.004, 2.834, -4.007], [-2.004, 7.084, -2.004], [-6.011, 7.084, -2.004], [-2.004, 1.417, -2.004], [-4.007, 5.667, -2.004], [-8.014, 5.667, -2.004], [0.0, 5.667, -2.004], [-4.007, 4.25, 0.0], [-4.007, 9.918, 0.0], [0.0, 4.25, 0.0], [-2.004, 8.501, 0.0], [-6.011, 8.501, 0.0], [-2.004, 2.834, 0.0], [-2.004, 7.084, 2.004], [-6.011, 7.084, 2.004], [-2.004, 1.417, 2.004], [-4.007, 5.667, 2.004], [-8.014, 5.667, 2.004], [0.0, 5.667, 2.004], [-4.007, 4.25, 4.007], [-4.007, 9.918, 4.007], [0.0, 4.25, 4.007], [-2.004, 8.501, 4.007], [-6.011, 8.501, 4.007], [-2.004, 2.834, 4.007], [-2.004, 7.084, 6.011], [-6.011, 7.084, 6.011], [-2.004, 1.417, 6.011], [-4.007, 5.667, 6.011], [-8.014, 5.667, 6.011], [0.0, 5.667, 6.011], [-0.003, 4.237, 7.967], [-4.0, 4.252, 7.997], [-4.007, 9.939, 8.046], [-6.006, 8.509, 7.997], [-2.003, 8.512, 8.021], [-2.004, 2.822, 8.016], [-0.048, 5.66, 9.956], [-3.978, 5.616, 10.043], [-3.995, 11.368, 10.072], [-5.988, 7.07, 9.994], [-2.015, 7.106, 10.02], [1.989, 7.051, 10.009], [1.91, 3.177, 11.6], [-2.054, 3.1, 11.715], [-0.068, 4.385, 11.975], [-1.858, 8.601, 11.948], [-3.991, 4.395, 12.086], [-3.976, 9.892, 12.094], [-3.76, 10.422, 14.475], [-2.174, 2.551, 14.597], [-1.818, 7.804, 14.542], [-5.341, 6.178, 14.654], [1.318, 4.311, 14.804], [0.013, 8.029, 16.305], [-6.915, 5.989, 16.665], [-2.599, 9.03, 16.695], [2.582, 6.999, 16.682], [-2.176, 6.424, 16.68], [-4.413, 4.918, 16.692], [-5.076, 10.123, 16.737], [-1.848, 3.926, 16.734], [0.306, 5.521, 16.754], [0.728, 2.858, 16.761], [-4.746, 7.505, 16.759], [-1.561, 7.861, 18.793], [0.994, 6.87, 18.867], [-3.399, 3.717, 18.884], [-5.937, 4.786, 18.874], [-0.816, 2.722, 18.839], [-3.736, 6.32, 18.845], [-6.261, 7.359, 18.906], [1.345, 4.281, 18.886], [3.549, 5.818, 19.002], [-4.088, 8.913, 18.978], [-1.198, 5.296, 19.024], [0.366, 5.46, 21.196], [-0.003, 8.021, 21.262], [-2.513, 9.062, 21.197], [-5.1, 10.086, 21.24], [-1.832, 3.899, 21.197], [-4.361, 4.94, 21.174], [-6.916, 5.966, 21.23], [2.555, 7.013, 21.218], [-2.197, 6.51, 21.218], [-4.728, 7.51, 21.219], [0.732, 2.886, 21.231], [1.372, 4.289, 23.498], [0.994, 6.863, 23.525], [-1.548, 7.889, 23.525], [-4.079, 8.922, 23.456], [-0.826, 2.758, 23.512], [-3.385, 3.77, 23.419], [-5.916, 4.818, 23.498], [3.557, 5.849, 23.474], [-1.191, 5.309, 23.414], [-3.715, 6.339, 23.517], [-6.267, 7.381, 23.456], [0.335, 5.475, 25.74], [0.013, 8.049, 25.785], [-2.539, 9.079, 25.722], [-5.083, 10.098, 25.736], [-1.842, 3.913, 25.782], [-4.367, 4.932, 25.742], [-6.894, 5.969, 25.823], [2.544, 6.987, 25.7], [-2.19, 6.499, 25.791], [-4.724, 7.529, 25.761], [0.711, 2.868, 25.722]]}}], "notes_on_the_results": {"notes": ["in cells 1 and 2 the two interfaces together are rich in the semiconductor's anions, as the search could choose among a face's endings and add atoms; a real contact with fewer to draw on could have another barrier", "at electron barriers under 0.22 eV the Fermi level is inside r²SCAN's own conduction band, whose electrons may hold the barrier up", "the search could add or remove atoms at the chemical potentials given, as if from a reservoir, and the interface energy includes what that gained; had the two crystals been their only source, with pure elements left over, the same cells would give 2.63 J/m², or less if those elements reacted in turn", "the calculated gap is 0.2 to 0.4 eV narrower than the measured one"]}, "run_times": ["structure search with the learned potential PET-MAD, 3 runs (144 to 201 atoms): 970 to 1,039 s each on 16 vCPUs (AMD EPYC).", "r²SCAN relaxation in our DFT code, 2 runs (144 to 160 atoms): 640 to 1,012 s each on 16 vCPUs (AMD EPYC).", "r²SCAN single point in our DFT code (144 atoms): 468 s on 60 vCPUs (Intel Xeon).", "r²SCAN single point in our DFT code (160 atoms): 221 s on 60 vCPUs (Intel Xeon)."]}